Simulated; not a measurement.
{"formula": "CaPdZnGa2", "space_group": "I-4m2", "property": "optical response and colour of a metal", "method": {"name": "r²SCAN", "program": "dft", "known_error": "In our tests on 21 metals, its reflectance near 633 nm missed the measured one by 4 percentage points in the median, but by 19 to 28 in copper, TiN and AuAl₂, and in an earlier test by 38 in VN."}, "notes": ["The spectrum is that of independent particles, without local fields or spin–orbit coupling. The free electrons' damping isn't calculated, but taken as 0.1 eV. The transitions between bands are smeared by 0.1 eV, and their lifetimes, which would smooth peaks and dips, are left out.", "A reflectance is a flat surface's at normal incidence, and the colour is that of its mirror reflection in daylight. They and ε are means over polarisations. The film is free-standing and has that mean ε, and the sunlight is AM1.5G. The sphere is far smaller than the wavelength, and a value for a range is a mean over photon energy.", "The lowest plasmon is taken as the first energy at which ε₁ rises through zero with an ε₂ under 2, or under 5 if that zero is sharp. The strongest peak of energy loss can lie far higher. Over 8 eV ε₁ often grazes zero, so the plasmon can be many eV wide, and another zero could have counted. Its energy hasn't been tested against measurement."], "values": {"unscreened_plasma_energy_of_free_electrons_eV": 6.27, "polarisation_of_plasmon_and_onset": "none, as they are those of the mean ε", "lowest_plasmon_eV": 12.82, "interband_onset_eV": null, "reflectance_percent": {"450 nm": 47, "550 nm": 66, "633 nm": 69, "650 nm": 70}, "permittivity_at_633_nm": {"ε1": -11, "ε2": 11}, "interband_ε2": {"0.5 eV": 67, "0.75 eV": 31, "1 eV": 25, "1.25 eV": 15, "1.5 eV": 13, "2 eV": 10, "3 eV": 6.1, "5 eV": 6.7}, "plasmonic_quality_−ε1/ε2_at_633_nm": 1.0, "colour_CIELAB": {"L*": 85, "a*": -4, "b*": 16, "C*": 16}, "sunlight_absorbed_by_an_opaque_piece_percent": 29, "daylight_through_a_10_nm_film_percent": 40, "width_of_hyperbolic_range_eV": 0.0, "absorption_of_a_small_sphere_in_water_um2_per_um3": {"400 to 700 nm": 32, "700 to 1350 nm": 4.4}, "mean_interband_ε2_from_800_to_2500_nm": 27}, "structure": {"cell": {"a": 4.24, "c": 10.481}, "sites": [["Ca", "2a", 0, 0, 0], ["Pd", "2c", 0, 0.5, 0.25], ["Zn", "2d", 0, 0.5, 0.75], ["Ga", "4e", 0, 0, 0.3797]], "relaxed_in": "r²SCAN", "starting_structure": "a calculated one from the Alexandria database"}, "ground_state": {"method": "r²SCAN", "program": "dft", "energy_above_hull_meV_per_atom": 42, "magnetic_order": "none"}, "notes_on_the_results": {"notes": ["The free electrons' plasma energy is 6.27 eV (6.2 across c and 6.4 along c). The mean ε₁ first rises through zero at 3.47 eV, but with an ε₂ of 6.8 that is too damped to count as a plasmon. The lowest zero that is sharp, or has little loss, is the plasmon at 12.82 eV.", "Up to 8 eV, the mean ε₂ of the transitions between bands has a local peak of 7.8 at 4.2 eV. It is already over 1 at 0.3 eV, the lowest energy that is looked at, so no onset is given. A clear window, in which it stays under 1 just above the plasmon, is looked for only where the plasmon lies under 5 eV.", "At 633 nm, depending on the polarisation, it reflects 67% across c and 75% along c, a contrast of 8 points.", "Between 0.5 and 5 eV, a small sphere of it in water absorbs with its most prominent peak at 2.70 eV, where its cross-section for each volume is 51 μm² per μm³ and ε is −3.9 + 4.3i for the polarisation that absorbs most. By 5 eV that cross-section has risen further, to 77. The sphere's plasmon needs ε₁ near −3.5 and a small ε₂.", "From 3.12 eV to 4.09 eV, ε₁ is negative for one polarisation and positive for another, and that is the widest of several such stretches. But to count as hyperbolic it has to be larger in size than ε₂ in both, and no such range is 0.05 eV wide. Within that stretch it comes nearest at 3.88 eV, where ε is −0.84 + 7.1i across c and 1.3 + 8.4i along c."]}, "run_times": {"this_property": ["r²SCAN single point with independent-particle optics (5 atoms, 600 k-points, 73 bands, k·p interpolation between the k-points): 40 s on 4 vCPUs (AMD EPYC)."]}}